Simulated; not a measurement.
{"formula": "Y5RuAu2", "space_group": "Pbam", "property": "Bader charges", "method": {"name": "r²SCAN, with Bader's analysis of the density", "program": "our DFT code", "known_error": "In our tests on over 100 crystals, our DFT code's and VASP's mean charges of an element differed by 0.01 e in the median, and by about 0.3 e at most, in perchlorates, where our DFT code's match a calculation with all the electrons."}, "notes": ["Sites are numbered by element in the order of the structure's list, and are given only where an element's atoms differ by 0.05 e or more.", "A Bader charge is not an oxidation state: in a salt it's usually smaller, and in an alloy it also counts how the atoms share the space.", "Our own script averages the atoms' charges, and gives any maximum of the density on a bond between two like atoms of a non-metal or metalloid to those atoms.", "Electrons between the atoms, as in an electride, count as an atom's unless the density has a maximum there.", "The values leave out spin–orbit coupling."], "values": {"mean_charges_e": {"Y": 1.49, "Ru": -2.82, "Au": -2.31}, "charges_of_unlike_sites_e": {"Y1": 1.48, "Y2": 1.52, "Y3": 1.46}, "mean_basin_volumes_Å3": {"Y": 17.7, "Ru": 37.9, "Au": 37.2}}, "structure": {"cell": {"a": 7.374, "b": 11.691, "c": 4.664}, "sites": [["Y", "2a", 0, 0, 0], ["Y", "4g", 0.1533, 0.2971, 0], ["Y", "4h", 0.1798, 0.5853, 0.5], ["Ru", "2c", 0, 0.5, 0], ["Au", "4h", 0.0656, 0.8373, 0.5]], "relaxed_in": "r²SCAN", "starting_structure": "a calculated one from the Alexandria database"}, "ground_state": {"method": "r²SCAN", "program": "our DFT code", "energy_above_hull_meV_per_atom": 10, "magnetic_order": "none"}, "run_times": {"this_property": ["Our DFT code, r²SCAN single point with Bader charges (16 atoms, 240 k-points): 17 s on 16 vCPUs (AMD EPYC)."]}}